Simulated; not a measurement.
{"formula": "BaTiO3", "space_group": "P6_3/mmc", "property": "shifts of the vibrations at Γ with pressure", "method": {"name": "harmonic modes at Γ, from force constants by perturbation theory in r²SCAN, in cells with 2% less and more volume, with the shape and atoms relaxed", "program": "The DFT code, with our own scripts for the modes and their slopes", "known_error": "In our tests on 14 insulators without moments, half of 62 measured slopes, all under 10 cm⁻¹ per GPa, were met within 0.4, and nine in ten within 1.1."}, "notes": ["A Grüneisen parameter is −d ln ν/d ln V, and a slope is that times the frequency over the bulk modulus, both at zero pressure and 0 K.", "A line whose frequency is imaginary or zero is given no shift.", "In our tests, two codes' Grüneisen parameters differed by up to 0.15 for lines above 170 cm⁻¹, and mostly by up to 0.4 for those from 90 to 150, and none under 90 was compared. For a line near 90 cm⁻¹ that pressure softens fast, they were −5.9 and −4.4.", "Polar modes are taken at their transverse frequencies.", "A negative frequency is an imaginary one.", "The remaining notes are on the crystal's structure and ground state.", "The crystal lies 8 meV per atom above another structure of this formula, a measured one (COD 9016624) in space group R3m.", "A real form can lie above another if it is made at high pressure or temperature. DFT can also misrank two forms, as r²SCAN puts rutile above anatase, and hcp Co above bcc.", "The gap in r²SCAN is typically 20 to 30% too narrow, by our tests."], "caution": "Some of these results are doubtful; see the notes after them.", "structure": {"cell": {"a": 5.727, "c": 13.954}, "sites": [["Ba", "2b", 0, 0, 0.25], ["Ba", "4f", "1/3", "2/3", 0.097], ["Ti", "2a", 0, 0, 0], ["Ti", "4f", "1/3", "2/3", 0.6537], ["O", "6h", 0.5179, 0.0358, 0.25], ["O", "12k", 0.1652, 0.3304, 0.5806]], "relaxed_in": "r²SCAN", "starting_structure": "a measured one from the Crystallography Open Database"}, "values": {"highest_mode_slope_cm-1_per_GPa": null, "highest_mode_gruneisen_parameter": null, "least_gruneisen_parameter_of_modes_from_50_cm-1": null, "modes": [{"frequency_cm-1": -123, "symmetry": "A2u", "allowed_in": "infrared", "gruneisen_parameter": null, "slope_cm-1_per_GPa": null, "kinetic_energy_and_motion": "O 52%, Ti 47%; stretches Ti–O"}, {"frequency_cm-1": -119, "symmetry": "E2u", "allowed_in": "neither Raman nor infrared", "gruneisen_parameter": null, "slope_cm-1_per_GPa": null, "kinetic_energy_and_motion": "Ti 74%, O 19%; stretches Ti–O"}, {"frequency_cm-1": 74, "symmetry": "E2g", "allowed_in": "Raman", "gruneisen_parameter": null, "slope_cm-1_per_GPa": null, "kinetic_energy_and_motion": "Ba 84%"}, {"frequency_cm-1": 83, "symmetry": "B1g", "allowed_in": "neither Raman nor infrared", "gruneisen_parameter": null, "slope_cm-1_per_GPa": null, "kinetic_energy_and_motion": "Ba 96%"}, {"frequency_cm-1": 94, "symmetry": "E2u", "allowed_in": "neither Raman nor infrared", "gruneisen_parameter": null, "slope_cm-1_per_GPa": null, "kinetic_energy_and_motion": "Ba 62%, O 37%"}, {"frequency_cm-1": 99, "symmetry": "B2u", "allowed_in": "neither Raman nor infrared", "gruneisen_parameter": null, "slope_cm-1_per_GPa": null, "kinetic_energy_and_motion": "Ba 99%"}, {"frequency_cm-1": 100, "symmetry": "E1g", "allowed_in": "Raman", "gruneisen_parameter": null, "slope_cm-1_per_GPa": null, "kinetic_energy_and_motion": "Ba 85%"}, {"frequency_cm-1": 103, "symmetry": "A2u", "allowed_in": "infrared", "gruneisen_parameter": null, "slope_cm-1_per_GPa": null, "kinetic_energy_and_motion": "Ba 90%"}, {"frequency_cm-1": 103, "symmetry": "A1g", "allowed_in": "Raman", "gruneisen_parameter": null, "slope_cm-1_per_GPa": null, "kinetic_energy_and_motion": "Ba 99%"}, {"frequency_cm-1": 103, "symmetry": "E1u", "allowed_in": "infrared", "gruneisen_parameter": null, "slope_cm-1_per_GPa": null, "kinetic_energy_and_motion": "Ba 70%, O 16%"}, {"frequency_cm-1": 122, "symmetry": "B1g", "allowed_in": "neither Raman nor infrared", "gruneisen_parameter": null, "slope_cm-1_per_GPa": null, "kinetic_energy_and_motion": "Ba 100%"}, {"frequency_cm-1": 125, "symmetry": "E2g", "allowed_in": "Raman", "gruneisen_parameter": null, "slope_cm-1_per_GPa": null, "kinetic_energy_and_motion": "Ba 99%"}, {"frequency_cm-1": 137, "symmetry": "E1u", "allowed_in": "infrared", "gruneisen_parameter": null, "slope_cm-1_per_GPa": null, "kinetic_energy_and_motion": "O 59%, Ba 39%"}, {"frequency_cm-1": 141, "symmetry": "A2u", "allowed_in": "infrared", "gruneisen_parameter": null, "slope_cm-1_per_GPa": null, "kinetic_energy_and_motion": "Ba 47%, Ti 30%, O 23%"}, {"frequency_cm-1": 142, "symmetry": "E1g", "allowed_in": "Raman", "gruneisen_parameter": null, "slope_cm-1_per_GPa": null, "kinetic_energy_and_motion": "O 96%"}, {"frequency_cm-1": 149, "symmetry": "A2g", "allowed_in": "neither Raman nor infrared", "gruneisen_parameter": null, "slope_cm-1_per_GPa": null, "kinetic_energy_and_motion": "O 100%"}, {"frequency_cm-1": 163, "symmetry": "E2u", "allowed_in": "neither Raman nor infrared", "gruneisen_parameter": null, "slope_cm-1_per_GPa": null, "kinetic_energy_and_motion": "O 45%, Ba 31%, Ti 24%"}, {"frequency_cm-1": 173, "symmetry": "E2g", "allowed_in": "Raman", "gruneisen_parameter": null, "slope_cm-1_per_GPa": null, "kinetic_energy_and_motion": "O 80%"}, {"frequency_cm-1": 178, "symmetry": "E1u", "allowed_in": "infrared", "gruneisen_parameter": null, "slope_cm-1_per_GPa": null, "kinetic_energy_and_motion": "Ti 63%, Ba 31%; stretches Ti–O"}, {"frequency_cm-1": 181, "symmetry": "B1u", "allowed_in": "neither Raman nor infrared", "gruneisen_parameter": null, "slope_cm-1_per_GPa": null, "kinetic_energy_and_motion": "O 100%"}, {"frequency_cm-1": 191, "symmetry": "B2g", "allowed_in": "neither Raman nor infrared", "gruneisen_parameter": null, "slope_cm-1_per_GPa": null, "kinetic_energy_and_motion": "O 100%"}, {"frequency_cm-1": 201, "symmetry": "E1g", "allowed_in": "Raman", "gruneisen_parameter": null, "slope_cm-1_per_GPa": null, "kinetic_energy_and_motion": "Ti 78%; stretches Ti–O"}, {"frequency_cm-1": 205, "symmetry": "B1g", "allowed_in": "neither Raman nor infrared", "gruneisen_parameter": null, "slope_cm-1_per_GPa": null, "kinetic_energy_and_motion": "Ti 68%, O 30%"}, {"frequency_cm-1": 220, "symmetry": "E2g", "allowed_in": "Raman", "gruneisen_parameter": null, "slope_cm-1_per_GPa": null, "kinetic_energy_and_motion": "O 80%, Ti 16%"}, {"frequency_cm-1": 223, "symmetry": "A2g", "allowed_in": "neither Raman nor infrared", "gruneisen_parameter": null, "slope_cm-1_per_GPa": null, "kinetic_energy_and_motion": "O 100%"}, {"frequency_cm-1": 234, "symmetry": "B2u", "allowed_in": "neither Raman nor infrared", "gruneisen_parameter": null, "slope_cm-1_per_GPa": null, "kinetic_energy_and_motion": "Ti 60%, O 40%"}, {"frequency_cm-1": 240, "symmetry": "E1u", "allowed_in": "infrared", "gruneisen_parameter": null, "slope_cm-1_per_GPa": null, "kinetic_energy_and_motion": "O 91%"}, {"frequency_cm-1": 258, "symmetry": "A1u", "allowed_in": "neither Raman nor infrared", "gruneisen_parameter": null, "slope_cm-1_per_GPa": null, "kinetic_energy_and_motion": "O 100%"}, {"frequency_cm-1": 264, "symmetry": "B1u", "allowed_in": "neither Raman nor infrared", "gruneisen_parameter": null, "slope_cm-1_per_GPa": null, "kinetic_energy_and_motion": "O 100%"}, {"frequency_cm-1": 295, "symmetry": "E2u", "allowed_in": "neither Raman nor infrared", "gruneisen_parameter": null, "slope_cm-1_per_GPa": null, "kinetic_energy_and_motion": "O 74%, Ti 26%"}, {"frequency_cm-1": 309, "symmetry": "E1u", "allowed_in": "infrared", "gruneisen_parameter": null, "slope_cm-1_per_GPa": null, "kinetic_energy_and_motion": "O 89%"}, {"frequency_cm-1": 323, "symmetry": "E2u", "allowed_in": "neither Raman nor infrared", "gruneisen_parameter": null, "slope_cm-1_per_GPa": null, "kinetic_energy_and_motion": "O 57%, Ti 43%; stretches Ti–O"}, {"frequency_cm-1": 339, "symmetry": "A2u", "allowed_in": "infrared", "gruneisen_parameter": null, "slope_cm-1_per_GPa": null, "kinetic_energy_and_motion": "Ti 71%, O 26%"}, {"frequency_cm-1": 371, "symmetry": "E2g", "allowed_in": "Raman", "gruneisen_parameter": null, "slope_cm-1_per_GPa": null, "kinetic_energy_and_motion": "Ti 50%, O 49%; stretches Ti–O"}, {"frequency_cm-1": 373, "symmetry": "E1g", "allowed_in": "Raman", "gruneisen_parameter": null, "slope_cm-1_per_GPa": null, "kinetic_energy_and_motion": "O 97%"}, {"frequency_cm-1": 385, "symmetry": "A1g", "allowed_in": "Raman", "gruneisen_parameter": null, "slope_cm-1_per_GPa": null, "kinetic_energy_and_motion": "O 66%, Ti 34%"}, {"frequency_cm-1": 391, "symmetry": "E2g", "allowed_in": "Raman", "gruneisen_parameter": null, "slope_cm-1_per_GPa": null, "kinetic_energy_and_motion": "O 99%"}, {"frequency_cm-1": 409, "symmetry": "E2u", "allowed_in": "neither Raman nor infrared", "gruneisen_parameter": null, "slope_cm-1_per_GPa": null, "kinetic_energy_and_motion": "O 75%, Ti 25%"}, {"frequency_cm-1": 410, "symmetry": "E1g", "allowed_in": "Raman", "gruneisen_parameter": null, "slope_cm-1_per_GPa": null, "kinetic_energy_and_motion": "O 98%; stretches Ti–O"}, {"frequency_cm-1": 420, "symmetry": "B1g", "allowed_in": "neither Raman nor infrared", "gruneisen_parameter": null, "slope_cm-1_per_GPa": null, "kinetic_energy_and_motion": "O 96%"}, {"frequency_cm-1": 436, "symmetry": "E1g", "allowed_in": "Raman", "gruneisen_parameter": null, "slope_cm-1_per_GPa": null, "kinetic_energy_and_motion": "O 97%; stretches Ti–O"}, {"frequency_cm-1": 439, "symmetry": "E1u", "allowed_in": "infrared", "gruneisen_parameter": null, "slope_cm-1_per_GPa": null, "kinetic_energy_and_motion": "Ti 65%, O 35%"}, {"frequency_cm-1": 450, "symmetry": "B2u", "allowed_in": "neither Raman nor infrared", "gruneisen_parameter": null, "slope_cm-1_per_GPa": null, "kinetic_energy_and_motion": "Ti 79%, O 21%"}, {"frequency_cm-1": 453, "symmetry": "E2g", "allowed_in": "Raman", "gruneisen_parameter": null, "slope_cm-1_per_GPa": null, "kinetic_energy_and_motion": "O 88%; stretches Ti–O"}, {"frequency_cm-1": 465, "symmetry": "A2u", "allowed_in": "infrared", "gruneisen_parameter": null, "slope_cm-1_per_GPa": null, "kinetic_energy_and_motion": "O 79%, Ti 20%"}, {"frequency_cm-1": 467, "symmetry": "B2u", "allowed_in": "neither Raman nor infrared", "gruneisen_parameter": null, "slope_cm-1_per_GPa": null, "kinetic_energy_and_motion": "O 62%, Ti 38%"}, {"frequency_cm-1": 478, "symmetry": "E1u", "allowed_in": "infrared", "gruneisen_parameter": null, "slope_cm-1_per_GPa": null, "kinetic_energy_and_motion": "O 91%; stretches Ti–O"}, {"frequency_cm-1": 478, "symmetry": "A1g", "allowed_in": "Raman", "gruneisen_parameter": null, "slope_cm-1_per_GPa": null, "kinetic_energy_and_motion": "Ti 55%, O 44%"}, {"frequency_cm-1": 478, "symmetry": "E2g", "allowed_in": "Raman", "gruneisen_parameter": null, "slope_cm-1_per_GPa": null, "kinetic_energy_and_motion": "O 94%; stretches Ti–O"}, {"frequency_cm-1": 483, "symmetry": "E2u", "allowed_in": "neither Raman nor infrared", "gruneisen_parameter": null, "slope_cm-1_per_GPa": null, "kinetic_energy_and_motion": "O 92%; stretches Ti–O"}, {"frequency_cm-1": 485, "symmetry": "E1u", "allowed_in": "infrared", "gruneisen_parameter": null, "slope_cm-1_per_GPa": null, "kinetic_energy_and_motion": "O 93%; stretches Ti–O"}, {"frequency_cm-1": 621, "symmetry": "B2u", "allowed_in": "neither Raman nor infrared", "gruneisen_parameter": null, "slope_cm-1_per_GPa": null, "kinetic_energy_and_motion": "O 87%; stretches Ti–O"}, {"frequency_cm-1": 624, "symmetry": "A1g", "allowed_in": "Raman", "gruneisen_parameter": null, "slope_cm-1_per_GPa": null, "kinetic_energy_and_motion": "O 94%; stretches Ti–O"}, {"frequency_cm-1": 635, "symmetry": "B1g", "allowed_in": "neither Raman nor infrared", "gruneisen_parameter": null, "slope_cm-1_per_GPa": null, "kinetic_energy_and_motion": "O 76%, Ti 22%; stretches Ti–O"}, {"frequency_cm-1": 677, "symmetry": "A2u", "allowed_in": "infrared", "gruneisen_parameter": null, "slope_cm-1_per_GPa": null, "kinetic_energy_and_motion": "O 93%; stretches Ti–O"}, {"frequency_cm-1": 734, "symmetry": "B2u", "allowed_in": "neither Raman nor infrared", "gruneisen_parameter": null, "slope_cm-1_per_GPa": null, "kinetic_energy_and_motion": "O 89%; stretches Ti–O"}, {"frequency_cm-1": 765, "symmetry": "B1g", "allowed_in": "neither Raman nor infrared", "gruneisen_parameter": null, "slope_cm-1_per_GPa": null, "kinetic_energy_and_motion": "O 98%; stretches Ti–O"}, {"frequency_cm-1": 776, "symmetry": "A1g", "allowed_in": "Raman", "gruneisen_parameter": null, "slope_cm-1_per_GPa": null, "kinetic_energy_and_motion": "O 96%; stretches Ti–O"}], "bulk_modulus_GPa": 155, "percent_change_of_axes_for_1_percent_of_volume": {"a": 0.35, "c": 0.3}}, "measured": ["Measured on BaTiO3 (tetragonal, P4mm): bulk modulus 177 GPa (polycrystal, 293 K).", "Measured on BaTiO3 (P4mm): bulk modulus 156 GPa.", "Measured on BaTiO3 (P4mm): bulk modulus 174 GPa."], "ground_state": {"method": "r²SCAN", "program": "dft", "energy_above_hull_meV_per_atom": 8, "magnetic_order": "none"}, "notes_on_the_results": {"notes": ["An imaginary frequency means that in r²SCAN the crystal would distort along that vibration. Moving the atoms along the vibration at 123i cm⁻¹ would lower the space group to P6_3mc.", "No shift counts as a value, since the structure is unstable as calculated.", "Its harmonic spectrum, by frozen waves, has a mode of 123i cm⁻¹ at Γ, so the crystal may distort at 0 K, and all of this is for the undistorted structure."]}, "run_times": {"this_property": ["r²SCAN relaxation in a fixed cell, 5 runs (30 atoms, 147 k-points): from 13 s (3 steps) to 24 s (5 steps) on 16 vCPUs (AMD EPYC), summing to 78 s.", "r²SCAN DFPT Γ-point phonons with their ground state, 3 runs (30 atoms, 50 k-points): 59 to 69 s each on 16 vCPUs (AMD EPYC), summing to 3.2 min.", "Together these used 72 vCPU-minutes."]}}